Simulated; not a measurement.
{"series": "on several surfaces: first Si₃H₈ binds at X–H and loses SiH₃ as SiH₄; and in this step H₂O replaces the grafted group's SiH₃ with OH, releasing SiH₄", "what_changes": "the surface", "about": "These values are gathered from the members' own records, and the series may have further members that aren't given here. A pair of members is compared in the methods that have both. The methods disagree on it if two put it in opposite orders, each by more than any stated margin, and it's otherwise too close to tell if one is within that margin. Signs are counted likewise. A percentage is null where the mean size is within the margin. Agreement between methods doesn't show that they're right.", "quantities": [{"quantity": "the barrier from the lowest earlier minimum on the surface to the saddle, in eV", "methods_and_checks": ["Plane-wave PAW DFT on slabs in VASP 6.6.1, with no zero-point terms. A learned potential proposed the structures, r²SCAN+rVV10 converged them, and any other method is a single point on those. This sort of step missed our check against measurements. Against 4 measured apparent activation energies, of silanes with silica's OH and of water with Al–CH₃, with zero-point terms added, r²SCAN+rVV10 was off by 0.27 eV on average (31% of their mean size), and too low in 2. On the same structures the error was 0.26 eV (30%) in HSE06-D3(BJ), 0.28 eV (33%) in rev-vdW-DF2, 0.48 eV (56%) in RPBE. Of 5 differences over 0.3 eV between those cases, r²SCAN+rVV10 had the right sign in 3, and was off by 0.45 eV (55%) on average. One reference was measured in supercritical CO₂, and one is our slope through two measured rates. No barrier of a metal precursor, or on a nitride, was checked. As a rough test of energies, one molecule's ligand exchanges in r²SCAN+rVV10 released this share of a whole cycle's measured heat, which includes the film's condensation: 72% for Al₂O₃. These checks, and any counts of repeated searches, are from calculations in our DFT code, another code. On our DFT code's structures for 81 cases, VASP's barriers and energies differed from that code's by a mean 0.016 eV in r²SCAN+rVV10 (1.4% of their mean size), by 0.009 eV or less in HSE06-D3(BJ) and RPBE (under 1%), and by 0.031 eV in rev-vdW-DF2 (3%). In the 38 quickest of 64 cases that were repeated whole, r²SCAN+rVV10's values differed by a median 0.013 eV (1%). But three of those searches ended with another path or site, and had values up to fourfold, or 1.5 eV, apart. RPBE has no dispersion term, so can put a state that dispersion binds, as it does a large adsorbed molecule, far too high. The methods' agreement is therefore also counted without it. A value “on a cluster” is a hybrid's on the slab, corrected to the named method on a cluster that is cut from it, and so isn't independent of that hybrid's."], "members": [{"member": "amorphous SiO₂ with 4.1 OH per nm²", "note": "It lies at whichever site of one amorphous patch its own search chose, so a difference from another member can be that of their sites.", "r²SCAN+rVV10": 1.63, "CCSD(T) on a cluster": 1.87, "HSE06-D3(BJ)": 1.69, "rev-vdW-DF2": 1.63, "RPBE": 1.61, "ωB97M-V on a cluster": 1.74}, {"member": "α-cristobalite SiO₂(101) with 4.9 single silanols per nm²", "r²SCAN+rVV10": 1.5, "CCSD(T) on a cluster": 1.73, "HSE06-D3(BJ)": 1.56, "rev-vdW-DF2": 1.48, "RPBE": 1.58, "ωB97M-V on a cluster": 1.58}], "agreement": {"margin": 0.03, "all methods but CCSD(T) on a cluster and RPBE and ωB97M-V on a cluster": {"on_each_member's_sign": {"agree": 2, "disagree": 0}, "on_each_pair's_order": {"agree": 1, "disagree": 0}}, "all methods": {"on_each_member's_sign": {"agree": 2, "disagree": 0}, "on_each_pair's_order": {"agree": 0, "disagree": 0, "too_close_to_tell": 1}}, "HSE06-D3(BJ) against r²SCAN+rVV10": {"on_each_member's_sign": {"agree": 2, "disagree": 0}, "on_each_pair's_order": {"agree": 1, "disagree": 0}, "mean_difference": 0.06, "mean_absolute_difference_as_percent_of_the_mean_size": 3.8, "mean_absolute_difference_in_changes_between_members_as_percent_of_their_mean_size": 0.0}, "rev-vdW-DF2 against r²SCAN+rVV10": {"on_each_member's_sign": {"agree": 2, "disagree": 0}, "on_each_pair's_order": {"agree": 1, "disagree": 0}, "mean_difference": -0.01, "mean_absolute_difference_as_percent_of_the_mean_size": 0.6, "mean_absolute_difference_in_changes_between_members_as_percent_of_their_mean_size": 15.4}, "CCSD(T) on a cluster against r²SCAN+rVV10": {"on_each_member's_sign": {"agree": 2, "disagree": 0}, "on_each_pair's_order": {"agree": 1, "disagree": 0}, "mean_difference": 0.235, "mean_absolute_difference_as_percent_of_the_mean_size": 15.0, "mean_absolute_difference_in_changes_between_members_as_percent_of_their_mean_size": 7.7}, "RPBE against r²SCAN+rVV10": {"on_each_member's_sign": {"agree": 2, "disagree": 0}, "on_each_pair's_order": {"agree": 0, "disagree": 0, "too_close_to_tell": 1}, "mean_difference": 0.03, "mean_absolute_difference_as_percent_of_the_mean_size": 3.2, "mean_absolute_difference_in_changes_between_members_as_percent_of_their_mean_size": 76.9}, "ωB97M-V on a cluster against r²SCAN+rVV10": {"on_each_member's_sign": {"agree": 2, "disagree": 0}, "on_each_pair's_order": {"agree": 1, "disagree": 0}, "mean_difference": 0.095, "mean_absolute_difference_as_percent_of_the_mean_size": 6.1, "mean_absolute_difference_in_changes_between_members_as_percent_of_their_mean_size": 23.1}}}, {"quantity": "the largest rise on the whole way from the reactants to the products, any desorption included, in eV", "methods_and_checks": ["Plane-wave PAW DFT on slabs in VASP 6.6.1, with no zero-point terms. A learned potential proposed the structures, r²SCAN+rVV10 converged them, and any other method is a single point on those. This sort of step missed our check against measurements. Against 4 measured apparent activation energies, of silanes with silica's OH and of water with Al–CH₃, with zero-point terms added, r²SCAN+rVV10 was off by 0.27 eV on average (31% of their mean size), and too low in 2. On the same structures the error was 0.26 eV (30%) in HSE06-D3(BJ), 0.28 eV (33%) in rev-vdW-DF2, 0.48 eV (56%) in RPBE. Of 5 differences over 0.3 eV between those cases, r²SCAN+rVV10 had the right sign in 3, and was off by 0.45 eV (55%) on average. One reference was measured in supercritical CO₂, and one is our slope through two measured rates. No barrier of a metal precursor, or on a nitride, was checked. As a rough test of energies, one molecule's ligand exchanges in r²SCAN+rVV10 released this share of a whole cycle's measured heat, which includes the film's condensation: 72% for Al₂O₃. These checks, and any counts of repeated searches, are from calculations in our DFT code, another code. On our DFT code's structures for 81 cases, VASP's barriers and energies differed from that code's by a mean 0.016 eV in r²SCAN+rVV10 (1.4% of their mean size), by 0.009 eV or less in HSE06-D3(BJ) and RPBE (under 1%), and by 0.031 eV in rev-vdW-DF2 (3%). In the 38 quickest of 64 cases that were repeated whole, r²SCAN+rVV10's values differed by a median 0.013 eV (1%). But three of those searches ended with another path or site, and had values up to fourfold, or 1.5 eV, apart. RPBE has no dispersion term, so can put a state that dispersion binds, as it does a large adsorbed molecule, far too high. The methods' agreement is therefore also counted without it. A value “on a cluster” is a hybrid's on the slab, corrected to the named method on a cluster that is cut from it, and so isn't independent of that hybrid's."], "members": [{"member": "amorphous SiO₂ with 4.1 OH per nm²", "note": "It lies at whichever site of one amorphous patch its own search chose, so a difference from another member can be that of their sites.", "r²SCAN+rVV10": 1.63, "CCSD(T) on a cluster": 1.87, "HSE06-D3(BJ)": 1.69, "rev-vdW-DF2": 1.63, "RPBE": 1.61, "ωB97M-V on a cluster": 1.74}, {"member": "α-cristobalite SiO₂(101) with 4.9 single silanols per nm²", "r²SCAN+rVV10": 1.5, "CCSD(T) on a cluster": 1.73, "HSE06-D3(BJ)": 1.56, "rev-vdW-DF2": 1.48, "RPBE": 1.58, "ωB97M-V on a cluster": 1.58}], "agreement": {"margin": 0.03, "all methods but CCSD(T) on a cluster and RPBE and ωB97M-V on a cluster": {"on_each_member's_sign": {"agree": 2, "disagree": 0}, "on_each_pair's_order": {"agree": 1, "disagree": 0}}, "all methods": {"on_each_member's_sign": {"agree": 2, "disagree": 0}, "on_each_pair's_order": {"agree": 0, "disagree": 0, "too_close_to_tell": 1}}, "HSE06-D3(BJ) against r²SCAN+rVV10": {"on_each_member's_sign": {"agree": 2, "disagree": 0}, "on_each_pair's_order": {"agree": 1, "disagree": 0}, "mean_difference": 0.06, "mean_absolute_difference_as_percent_of_the_mean_size": 3.8, "mean_absolute_difference_in_changes_between_members_as_percent_of_their_mean_size": 0.0}, "rev-vdW-DF2 against r²SCAN+rVV10": {"on_each_member's_sign": {"agree": 2, "disagree": 0}, "on_each_pair's_order": {"agree": 1, "disagree": 0}, "mean_difference": -0.01, "mean_absolute_difference_as_percent_of_the_mean_size": 0.6, "mean_absolute_difference_in_changes_between_members_as_percent_of_their_mean_size": 15.4}, "CCSD(T) on a cluster against r²SCAN+rVV10": {"on_each_member's_sign": {"agree": 2, "disagree": 0}, "on_each_pair's_order": {"agree": 1, "disagree": 0}, "mean_difference": 0.235, "mean_absolute_difference_as_percent_of_the_mean_size": 15.0, "mean_absolute_difference_in_changes_between_members_as_percent_of_their_mean_size": 7.7}, "RPBE against r²SCAN+rVV10": {"on_each_member's_sign": {"agree": 2, "disagree": 0}, "on_each_pair's_order": {"agree": 0, "disagree": 0, "too_close_to_tell": 1}, "mean_difference": 0.03, "mean_absolute_difference_as_percent_of_the_mean_size": 3.2, "mean_absolute_difference_in_changes_between_members_as_percent_of_their_mean_size": 76.9}, "ωB97M-V on a cluster against r²SCAN+rVV10": {"on_each_member's_sign": {"agree": 2, "disagree": 0}, "on_each_pair's_order": {"agree": 1, "disagree": 0}, "mean_difference": 0.095, "mean_absolute_difference_as_percent_of_the_mean_size": 6.1, "mean_absolute_difference_in_changes_between_members_as_percent_of_their_mean_size": 23.1}}}, {"quantity": "the saddle's energy from the gas, in eV", "methods_and_checks": ["Plane-wave PAW DFT on slabs in VASP 6.6.1, with no zero-point terms. A learned potential proposed the structures, r²SCAN+rVV10 converged them, and any other method is a single point on those. This sort of step missed our check against measurements. Against 4 measured apparent activation energies, of silanes with silica's OH and of water with Al–CH₃, with zero-point terms added, r²SCAN+rVV10 was off by 0.27 eV on average (31% of their mean size), and too low in 2. On the same structures the error was 0.26 eV (30%) in HSE06-D3(BJ), 0.28 eV (33%) in rev-vdW-DF2, 0.48 eV (56%) in RPBE. Of 5 differences over 0.3 eV between those cases, r²SCAN+rVV10 had the right sign in 3, and was off by 0.45 eV (55%) on average. One reference was measured in supercritical CO₂, and one is our slope through two measured rates. No barrier of a metal precursor, or on a nitride, was checked. As a rough test of energies, one molecule's ligand exchanges in r²SCAN+rVV10 released this share of a whole cycle's measured heat, which includes the film's condensation: 72% for Al₂O₃. These checks, and any counts of repeated searches, are from calculations in our DFT code, another code. On our DFT code's structures for 81 cases, VASP's barriers and energies differed from that code's by a mean 0.016 eV in r²SCAN+rVV10 (1.4% of their mean size), by 0.009 eV or less in HSE06-D3(BJ) and RPBE (under 1%), and by 0.031 eV in rev-vdW-DF2 (3%). In the 38 quickest of 64 cases that were repeated whole, r²SCAN+rVV10's values differed by a median 0.013 eV (1%). But three of those searches ended with another path or site, and had values up to fourfold, or 1.5 eV, apart. RPBE has no dispersion term, so can put a state that dispersion binds, as it does a large adsorbed molecule, far too high. The methods' agreement is therefore also counted without it. A value “on a cluster” is a hybrid's on the slab, corrected to the named method on a cluster that is cut from it, and so isn't independent of that hybrid's."], "members": [{"member": "amorphous SiO₂ with 4.1 OH per nm²", "note": "It lies at whichever site of one amorphous patch its own search chose, so a difference from another member can be that of their sites.", "r²SCAN+rVV10": 0.94, "CCSD(T) on a cluster": 1.28, "HSE06-D3(BJ)": 1.09, "rev-vdW-DF2": 0.99, "RPBE": 1.35, "ωB97M-V on a cluster": 1.14}, {"member": "α-cristobalite SiO₂(101) with 4.9 single silanols per nm²", "r²SCAN+rVV10": 0.77, "CCSD(T) on a cluster": 1.02, "HSE06-D3(BJ)": 0.84, "rev-vdW-DF2": 0.81, "RPBE": 1.26, "ωB97M-V on a cluster": 0.87}], "agreement": {"margin": 0.03, "all methods but CCSD(T) on a cluster and RPBE and ωB97M-V on a cluster": {"on_each_member's_sign": {"agree": 2, "disagree": 0}, "on_each_pair's_order": {"agree": 1, "disagree": 0}}, "all methods": {"on_each_member's_sign": {"agree": 2, "disagree": 0}, "on_each_pair's_order": {"agree": 1, "disagree": 0}}, "HSE06-D3(BJ) against r²SCAN+rVV10": {"on_each_member's_sign": {"agree": 2, "disagree": 0}, "on_each_pair's_order": {"agree": 1, "disagree": 0}, "mean_difference": 0.11, "mean_absolute_difference_as_percent_of_the_mean_size": 12.9, "mean_absolute_difference_in_changes_between_members_as_percent_of_their_mean_size": 47.1}, "rev-vdW-DF2 against r²SCAN+rVV10": {"on_each_member's_sign": {"agree": 2, "disagree": 0}, "on_each_pair's_order": {"agree": 1, "disagree": 0}, "mean_difference": 0.045, "mean_absolute_difference_as_percent_of_the_mean_size": 5.3, "mean_absolute_difference_in_changes_between_members_as_percent_of_their_mean_size": 5.9}, "CCSD(T) on a cluster against r²SCAN+rVV10": {"on_each_member's_sign": {"agree": 2, "disagree": 0}, "on_each_pair's_order": {"agree": 1, "disagree": 0}, "mean_difference": 0.295, "mean_absolute_difference_as_percent_of_the_mean_size": 34.5, "mean_absolute_difference_in_changes_between_members_as_percent_of_their_mean_size": 52.9}, "RPBE against r²SCAN+rVV10": {"on_each_member's_sign": {"agree": 2, "disagree": 0}, "on_each_pair's_order": {"agree": 1, "disagree": 0}, "mean_difference": 0.45, "mean_absolute_difference_as_percent_of_the_mean_size": 52.6, "mean_absolute_difference_in_changes_between_members_as_percent_of_their_mean_size": 47.1}, "ωB97M-V on a cluster against r²SCAN+rVV10": {"on_each_member's_sign": {"agree": 2, "disagree": 0}, "on_each_pair's_order": {"agree": 1, "disagree": 0}, "mean_difference": 0.15, "mean_absolute_difference_as_percent_of_the_mean_size": 17.5, "mean_absolute_difference_in_changes_between_members_as_percent_of_their_mean_size": 58.8}}}, {"quantity": "the adsorption energy, in eV", "methods_and_checks": ["Plane-wave PAW DFT on slabs in VASP 6.6.1, with no zero-point terms. A learned potential proposed the structures, r²SCAN+rVV10 converged them, and any other method is a single point on those. This sort of step missed our check against measurements. Against 4 measured apparent activation energies, of silanes with silica's OH and of water with Al–CH₃, with zero-point terms added, r²SCAN+rVV10 was off by 0.27 eV on average (31% of their mean size), and too low in 2. On the same structures the error was 0.26 eV (30%) in HSE06-D3(BJ), 0.28 eV (33%) in rev-vdW-DF2, 0.48 eV (56%) in RPBE. Of 5 differences over 0.3 eV between those cases, r²SCAN+rVV10 had the right sign in 3, and was off by 0.45 eV (55%) on average. One reference was measured in supercritical CO₂, and one is our slope through two measured rates. No barrier of a metal precursor, or on a nitride, was checked. As a rough test of energies, one molecule's ligand exchanges in r²SCAN+rVV10 released this share of a whole cycle's measured heat, which includes the film's condensation: 72% for Al₂O₃. These checks, and any counts of repeated searches, are from calculations in our DFT code, another code. On our DFT code's structures for 81 cases, VASP's barriers and energies differed from that code's by a mean 0.016 eV in r²SCAN+rVV10 (1.4% of their mean size), by 0.009 eV or less in HSE06-D3(BJ) and RPBE (under 1%), and by 0.031 eV in rev-vdW-DF2 (3%). In the 38 quickest of 64 cases that were repeated whole, r²SCAN+rVV10's values differed by a median 0.013 eV (1%). But three of those searches ended with another path or site, and had values up to fourfold, or 1.5 eV, apart. RPBE has no dispersion term, so can put a state that dispersion binds, as it does a large adsorbed molecule, far too high. The methods' agreement is therefore also counted without it. A value “on a cluster” is a hybrid's on the slab, corrected to the named method on a cluster that is cut from it, and so isn't independent of that hybrid's."], "members": [{"member": "amorphous SiO₂ with 4.1 OH per nm²", "note": "It lies at whichever site of one amorphous patch its own search chose, so a difference from another member can be that of their sites.", "r²SCAN+rVV10": -0.7, "CCSD(T) on a cluster": -0.59, "HSE06-D3(BJ)": -0.6, "rev-vdW-DF2": -0.64, "RPBE": -0.26, "ωB97M-V on a cluster": -0.6}, {"member": "α-cristobalite SiO₂(101) with 4.9 single silanols per nm²", "r²SCAN+rVV10": -0.74, "CCSD(T) on a cluster": -0.7, "HSE06-D3(BJ)": -0.72, "rev-vdW-DF2": -0.67, "RPBE": -0.32, "ωB97M-V on a cluster": -0.71}], "agreement": {"margin": 0.03, "all methods but CCSD(T) on a cluster and RPBE and ωB97M-V on a cluster": {"on_each_member's_sign": {"agree": 2, "disagree": 0}, "on_each_pair's_order": {"agree": 0, "disagree": 0, "too_close_to_tell": 1}}, "all methods": {"on_each_member's_sign": {"agree": 2, "disagree": 0}, "on_each_pair's_order": {"agree": 0, "disagree": 0, "too_close_to_tell": 1}}, "HSE06-D3(BJ) against r²SCAN+rVV10": {"on_each_member's_sign": {"agree": 2, "disagree": 0}, "on_each_pair's_order": {"agree": 1, "disagree": 0}, "mean_difference": 0.06, "mean_absolute_difference_as_percent_of_the_mean_size": 8.3, "mean_absolute_difference_in_changes_between_members_as_percent_of_their_mean_size": 200.0}, "rev-vdW-DF2 against r²SCAN+rVV10": {"on_each_member's_sign": {"agree": 2, "disagree": 0}, "on_each_pair's_order": {"agree": 0, "disagree": 0, "too_close_to_tell": 1}, "mean_difference": 0.065, "mean_absolute_difference_as_percent_of_the_mean_size": 9.0, "mean_absolute_difference_in_changes_between_members_as_percent_of_their_mean_size": 25.0}, "CCSD(T) on a cluster against r²SCAN+rVV10": {"on_each_member's_sign": {"agree": 2, "disagree": 0}, "on_each_pair's_order": {"agree": 1, "disagree": 0}, "mean_difference": 0.075, "mean_absolute_difference_as_percent_of_the_mean_size": 10.4, "mean_absolute_difference_in_changes_between_members_as_percent_of_their_mean_size": 175.0}, "RPBE against r²SCAN+rVV10": {"on_each_member's_sign": {"agree": 2, "disagree": 0}, "on_each_pair's_order": {"agree": 1, "disagree": 0}, "mean_difference": 0.43, "mean_absolute_difference_as_percent_of_the_mean_size": 59.7, "mean_absolute_difference_in_changes_between_members_as_percent_of_their_mean_size": 50.0}, "ωB97M-V on a cluster against r²SCAN+rVV10": {"on_each_member's_sign": {"agree": 2, "disagree": 0}, "on_each_pair's_order": {"agree": 1, "disagree": 0}, "mean_difference": 0.065, "mean_absolute_difference_as_percent_of_the_mean_size": 9.0, "mean_absolute_difference_in_changes_between_members_as_percent_of_their_mean_size": 175.0}}}, {"quantity": "the reaction energy, in eV", "methods_and_checks": ["Plane-wave PAW DFT on slabs in VASP 6.6.1, with no zero-point terms. A learned potential proposed the structures, r²SCAN+rVV10 converged them, and any other method is a single point on those. This sort of step missed our check against measurements. Against 4 measured apparent activation energies, of silanes with silica's OH and of water with Al–CH₃, with zero-point terms added, r²SCAN+rVV10 was off by 0.27 eV on average (31% of their mean size), and too low in 2. On the same structures the error was 0.26 eV (30%) in HSE06-D3(BJ), 0.28 eV (33%) in rev-vdW-DF2, 0.48 eV (56%) in RPBE. Of 5 differences over 0.3 eV between those cases, r²SCAN+rVV10 had the right sign in 3, and was off by 0.45 eV (55%) on average. One reference was measured in supercritical CO₂, and one is our slope through two measured rates. No barrier of a metal precursor, or on a nitride, was checked. As a rough test of energies, one molecule's ligand exchanges in r²SCAN+rVV10 released this share of a whole cycle's measured heat, which includes the film's condensation: 72% for Al₂O₃. These checks, and any counts of repeated searches, are from calculations in our DFT code, another code. On our DFT code's structures for 81 cases, VASP's barriers and energies differed from that code's by a mean 0.016 eV in r²SCAN+rVV10 (1.4% of their mean size), by 0.009 eV or less in HSE06-D3(BJ) and RPBE (under 1%), and by 0.031 eV in rev-vdW-DF2 (3%). In the 38 quickest of 64 cases that were repeated whole, r²SCAN+rVV10's values differed by a median 0.013 eV (1%). But three of those searches ended with another path or site, and had values up to fourfold, or 1.5 eV, apart. RPBE has no dispersion term, so can put a state that dispersion binds, as it does a large adsorbed molecule, far too high. The methods' agreement is therefore also counted without it. A value “on a cluster” is a hybrid's on the slab, corrected to the named method on a cluster that is cut from it, and so isn't independent of that hybrid's."], "members": [{"member": "amorphous SiO₂ with 4.1 OH per nm²", "note": "It lies at whichever site of one amorphous patch its own search chose, so a difference from another member can be that of their sites.", "r²SCAN+rVV10": -1.42, "HSE06-D3(BJ)": -1.18, "rev-vdW-DF2": -1.29, "RPBE": -1.18}, {"member": "α-cristobalite SiO₂(101) with 4.9 single silanols per nm²", "r²SCAN+rVV10": -1.49, "HSE06-D3(BJ)": -1.27, "rev-vdW-DF2": -1.36, "RPBE": -1.34}], "agreement": {"margin": 0.03, "all methods but RPBE": {"on_each_member's_sign": {"agree": 2, "disagree": 0}, "on_each_pair's_order": {"agree": 1, "disagree": 0}}, "all methods": {"on_each_member's_sign": {"agree": 2, "disagree": 0}, "on_each_pair's_order": {"agree": 1, "disagree": 0}}, "HSE06-D3(BJ) against r²SCAN+rVV10": {"on_each_member's_sign": {"agree": 2, "disagree": 0}, "on_each_pair's_order": {"agree": 1, "disagree": 0}, "mean_difference": 0.23, "mean_absolute_difference_as_percent_of_the_mean_size": 15.8, "mean_absolute_difference_in_changes_between_members_as_percent_of_their_mean_size": 28.6}, "rev-vdW-DF2 against r²SCAN+rVV10": {"on_each_member's_sign": {"agree": 2, "disagree": 0}, "on_each_pair's_order": {"agree": 1, "disagree": 0}, "mean_difference": 0.13, "mean_absolute_difference_as_percent_of_the_mean_size": 8.9, "mean_absolute_difference_in_changes_between_members_as_percent_of_their_mean_size": 0.0}, "RPBE against r²SCAN+rVV10": {"on_each_member's_sign": {"agree": 2, "disagree": 0}, "on_each_pair's_order": {"agree": 1, "disagree": 0}, "mean_difference": 0.195, "mean_absolute_difference_as_percent_of_the_mean_size": 13.4, "mean_absolute_difference_in_changes_between_members_as_percent_of_their_mean_size": 128.6}}}]}